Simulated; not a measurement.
{"formula": "Mn2CuZn6", "space_group": "P6/mmm", "property": "electric field gradients and quadrupole couplings", "method": {"name": "r²SCAN", "program": "dft", "known_error": "In our tests on 74 crystals, none a known magnet or with a U, 83 quadrupole couplings lay typically 10% from the measured ones, but small ones can be far off, and in four salts with nearly degenerate d orbitals Fe's Mössbauer splittings were mostly 1.6 to 3 times too large."}, "notes": ["The gradients are for atoms at rest. Vzz is the tensor's principal value of largest size. A coupling is the size of eQVzz/h, for the isotope's tabulated quadrupole moment Q (Stone, IAEA, INDC(NDS)-0833, 2021).", "The remaining notes are on the crystal's structure and ground state.", "r²SCAN can give a metal moments that are too large, or that the real one lacks, and can choose the wrong order."], "caution": "Some of these results are doubtful; see the notes after them.", "structure": {"cell": {"a": 7.309, "c": 2.699}, "sites": [["Mn", "2c", "1/3", "2/3", 0], ["Cu", "1a", 0, 0, 0], ["Zn", "6k", 0.3313, 0, 0.5]], "relaxed_in": "r²SCAN", "starting_structure": "a calculated one from the Alexandria database"}, "values": {"sites": {"Mn": {"Vzz_1e21_V_per_m2": -3.24, "asymmetry": 0.14, "isotope": "55Mn", "quadrupole_coupling_size_MHz": 25.9, "highest_NQR_line_MHz": 7.73}, "Cu": {"Vzz_1e21_V_per_m2": -1.49, "asymmetry": 0.06, "Vzz_axis": "along c (towards a neighbouring Cu)", "isotope": "63Cu", "quadrupole_coupling_size_MHz": 7.92, "highest_NQR_line_MHz": 3.96}, "Zn": {"Vzz_1e21_V_per_m2": 4.27, "asymmetry": 0.75, "isotope": "67Zn", "quadrupole_coupling_size_MHz": 12.6, "highest_NQR_line_MHz": 3.47}}}, "ground_state": {"method": "r²SCAN", "program": "dft", "energy_above_hull_meV_per_atom": 41, "magnetic_order": "antiferromagnetic"}, "notes_on_the_results": {"notes": ["At Cu, a coarser mesh of k-points changes the gradient by 8%.", "By Löwdin's projections, Cu's d orbitals hold 9.82 electrons, and dxy + dx²−y² − (dxz + dyz)/2 − dz² is +0.01, with z along the axis of Vzz. These counts move charge from anions to cations, so they compare only between sites with like neighbours, and to about 0.03 electron. A positive imbalance makes Vzz more positive, but uneven p orbitals, which aren't counted, often outweigh it.", "At Mn and Zn, a coarser mesh of k-points may change the gradient by up to a quarter, or by 0.04 × 10²¹ V/m² where it is small.", "The gradients are those of the magnetic state, whose order, uneven filling of the orbitals or slight distortion can give a site a gradient or an asymmetry that the structure's symmetry forbids. Where it makes a site's atoms differ, the largest is given. Vzz runs from +3.82 to +4.27 at Zn. An NQR line leaves out the hyperfine field of that order, which would split it.", "The remaining notes are on the crystal's structure and ground state.", "In its magnetic order, a distortion strains the crystal by up to 0.2%, which is averaged out in the structure that is given."]}, "run_times": {"this_property": ["r²SCAN single point with electric field gradients, 2 runs (18 atoms, spin-polarised): 35 s (360 k-points) and 67 s (760 k-points) on 16 vCPUs (AMD EPYC).", "r²SCAN single point (18 atoms, 432 k-points, spin-polarised): 80 s on 16 vCPUs (AMD EPYC).", "Together these used 49 vCPU-minutes."]}}